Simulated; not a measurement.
{"subject": "Diffusion of one Sn adatom at an A step (with a square microfacet) of Zn(0001)", "series": ["Adatoms at an A step (with a square microfacet) of Zn(0001), in which the adatom changes", "Sn adatoms at an A step (with a square microfacet) of metals' close-packed faces, in which the substrate's metal changes"], "substrate": "The cell has Zn₁₀₈ and one adatom, in 7.78 × 18.63 Å at 90°, and is 25.7 Å high. It was cut from the hcp crystal (a = 2.594 Å in r²SCAN+rVV10, and r²SCAN+rVV10's c/a of 1.881), with close-packed rows along x, and its lowest 54 atoms are held. The slab is the vicinal (1 0 -1 8) face, whose straight steps have no kinks and lie only four or five rows apart. The clean slab was relaxed in each semilocal method, also from one random shake, which found nothing lower by over 0.02 eV. No other reconstruction was tried, whatever the real face does.", "method": {"r²SCAN+rVV10": "Plane-wave PAW in the DFT code, with a cutoff of 450 eV (the middle of a smooth one), 4 × 2 k-points shifted off Γ, Gaussian smearing of 0.15 eV extrapolated to zero, and a dipole correction. Sites and saddles were run without spin, unless a test of each found a lower magnetic state. Each site and saddle is converged to 0.03 eV/Å on DFT's own forces, and each saddle's DFT curvature along its path is negative or nearly zero, unless a doubt says otherwise. Forces had an SCF tolerance of 1e-6 eV an atom, which is looser than the default. Each energy had the default, and the program's search for lower electronic states.", "PBEsol": "Converged in the same way at its own lattice constant (+0.1%), with a cutoff of 420 eV. r²SCAN+rVV10's points didn't give its barriers, so it had a search of its own, from those paths.", "RPBE": "Converged in the same way at its own lattice constant (+3.2%), with a cutoff of 420 eV. r²SCAN+rVV10's points didn't give its barriers, so it had a search of its own, from those paths.", "search": "The learned potential PET-MAD-S v1.6.0 and then PET-OMAD-S v1.0.0, corrected to this case's 69 r²SCAN+rVV10 points, proposed the structures. From 18 unlike places it found 5 sites and traced 4 paths between sites, and 1 exchange with one surface atom, of which DFT followed the lowest if it came within about 0.6 eV of the hops. Every energy here is DFT's, but which sites a saddle joins, and the stability of each point in other directions, rest on that corrected potential.", "left_out": "The energies have no zero-point or thermal part, and no spin–orbit coupling. The cell is neutral, and the surface has no defects but those named."}, "known_errors": ["Against 5 measured barriers along steps, r²SCAN+rVV10's median error is 35% (0.27 eV), and against 10 measured Ehrlich–Schwoebel barriers it is 0.15 eV (120% of their mean size), with 0.68 eV the worst. PBEsol's are 39% and 136%, and RPBE's 30% and 98%. Always guessing the median measured value would err by 18% and 0.05 eV (44%), so both miss our marks. It was noticed afterwards that one measured descent probably counts from a trap at the step's brink. Counted so, r²SCAN+rVV10's median error falls to 0.10 eV (85%), which still misses. Real steps have kinks, at which descent can be easier. On flat faces, mostly of metals, r²SCAN+rVV10's barriers have a median error of 26% against 87 measurements, which misses our mark of 20%.", "Against 26 measured adsorption energies of metal atoms, nearly all on metals, r²SCAN+rVV10's median error is 26% (0.53 eV; always guessing the measured median gives 15%), and it binds too strongly in 21. That misses our mark of 10%.", "A harder search from other starts, begun on another potential, was made for 7 random cases of this sort (1 slower one had not ended, and may do worse). It changed none of 27 barriers by over 0.03 eV, and 1 more had a value in only one of the searches. Rearranged structures are only met by chance, and it met one over 0.1 eV below the usual search's lowest in none of those cases.", "In 4 random cases at steps, one more layer with a finer k-mesh and more vacuum changed barriers by a mean of 0.02 eV (4% of their mean size) and at most 0.05 eV, and adsorption energies by a mean of 0.01 eV (1% or less of their mean size) and at most 0.01 eV. It changed one case's Ehrlich–Schwoebel barriers by more, from +0.09 to -0.06 eV by a hop, and from -0.07 to -0.16 by exchange. Wider terraces weren't tried. "], "meanings": "An adsorption energy is from the clean slab and the free atom, and is negative where the atom binds. The terrace's hop runs along the step, between the first and second rows behind the edge's own. A barrier for descending counts from the lowest site at the brink, or from the terrace's if the brink has none. An Ehrlich–Schwoebel barrier is the descent's saddle less that of the terrace's hop. In an exchange the adatom takes the place of an atom of the edge, and pushes it out to the step's foot. Exchange on the terrace and along the foot isn't covered, though on some (100) faces it is the terrace's easier move.", "energies_eV": {"barrier for hopping along the step's foot": {"r²SCAN+rVV10": 0.282, "PBEsol": 0.246, "RPBE": 0.25}, "barrier for descending by a hop": {"r²SCAN+rVV10": 0.585, "PBEsol": 0.57, "RPBE": 0.083}, "barrier for descending by exchange": {"r²SCAN+rVV10": 0.033, "PBEsol": 0.002, "RPBE": 0.0}, "energy at the step's foot, from the terrace": {"r²SCAN+rVV10": -0.976}, "adsorption energy at the step's foot": {"r²SCAN+rVV10": -3.67, "PBEsol": -3.784, "RPBE": -2.907}}, "not_found": ["r²SCAN+rVV10 has no barrier for hopping on the terrace, as it didn't converge on a saddle at the top of the path.", "PBEsol has no barrier for hopping on the terrace, as its search found no stable site or no path for that.", "RPBE has no barrier for hopping on the terrace, as its search found no stable site or no path for that."], "agreement_between_methods": ["The barrier for hopping along the step's foot spans 0.036 eV among these 3 methods, or 14% of their mean size.", "The adsorption energy at the step's foot spans 0.877 eV among these 3 methods, or 25% of their mean size.", "Of descent by a hop and descent by exchange, descent by exchange is lower in r²SCAN+rVV10, PBEsol and RPBE.", "They agree on the sign of each energy that more than one of them gives."], "rates_per_second": {"about": "At 25, 100, 250 and 400 °C, for crossing one copy of that saddle from the site that its barrier counts from, by transition-state theory with no tunnelling or recrossing. Every method takes r²SCAN+rVV10's prefactors, which treat the adatom alone, on a held slab, as a quantum harmonic oscillator. The prefactors haven't been checked against measurements, and an error of 0.1 eV in a barrier changes a rate 49-fold at 25 °C and 5.6-fold at 400 °C.", "hopping along the step's foot": {"prefactor": "2.1e12, 2.1e12, 2.1e12, 2.1e12 (from vibrations of 2.0, 2.9 and 3.3 THz at the site, and 2.9 and 3.2 THz across the saddle)", "r²SCAN+rVV10": "3.6e7, 3.2e8, 4.0e9, 1.6e10", "PBEsol": "1.5e8, 9.9e8, 8.9e9, 3.0e10", "RPBE": "1.2e8, 8.8e8, 8.1e9, 2.8e10", "fastest_over_slowest": "4.1, 3.1, 2.2, 1.9"}, "descending by a hop": {"prefactor": "1.9e12, 1.9e12, 1.9e12, 1.9e12 (from vibrations of 1.7, 2.7 and 3.8 THz at the site, and 2.3 and 4.0 THz across the saddle)", "note": "The barrier is under 3 kT from 100 °C in RPBE. The motion is then no longer by separate hops, and the rate is only a scale.", "r²SCAN+rVV10": "2.5e2, 2.4e4, 4.4e6, 8.0e7", "PBEsol": "4.4e2, 3.8e4, 6.2e6, 1.0e8", "RPBE": "7.6e10, 1.4e11, 3.0e11, 4.6e11", "fastest_over_slowest": "3.1e8, 6.0e6, 6.9e4, 5.7e3"}, "descending by exchange": {"prefactor": "2.1e12, 2.1e12, 2.1e12, 2.1e12 (assumed to be that for hopping along the step's foot, so these rates may be tenfold off or more)", "note": "The barrier is under 3 kT from 25 °C in r²SCAN+rVV10, PBEsol and RPBE. The motion is then no longer by separate hops, and the rate is only a scale.", "r²SCAN+rVV10": "5.8e11, 7.5e11, 1.0e12, 1.2e12", "PBEsol": "1.9e12, 2.0e12, 2.0e12, 2.0e12", "RPBE": "2.1e12, 2.1e12, 2.1e12, 2.1e12", "fastest_over_slowest": "3.6, 2.8, 2.1, 1.8"}}, "sites_and_saddles_in_r²SCAN+rVV10": {"terrace site": {"nearest_neighbours_A": "1 Zn at 2.67, 1 Zn at 2.70, 1 Zn at 2.82, 1 Zn at 2.89", "distance_beyond_the_edge's_row_A": -3.08, "height_over_the_edge's_row_A": 2.32, "most_displaced_atom_of_the_slab": "Zn, by 0.39 Å", "adatom's_Bader_charge_e": 0.15, "adatom's_Hirshfeld_moment_muB": 0.0, "change_in_the_work_function_eV": 0.01, "atoms_around_the_adatom_A": "Sn 0.00 0.00 0.00; Zn 0.73 1.64 -1.98; Zn -0.71 -0.70 -2.51; Zn -1.93 1.40 -1.50; Zn 1.91 -0.72 -2.05; Zn -0.63 3.67 -1.25; Zn 3.27 1.48 -1.72; Zn -3.28 -0.69 -2.23; Zn 0.64 -2.81 -2.88"}, "site at the brink": {"energy_over_the_terrace_site_eV": -0.517, "nearest_neighbours_A": "1 Zn at 2.59, 2 Zn at 2.79, 1 Zn at 3.07, 1 Zn at 3.09", "distance_beyond_the_edge's_row_A": -0.31, "height_over_the_edge's_row_A": 1.99, "most_displaced_atom_of_the_slab": "Zn, by 1.01 Å, with its neighbours 1 Zn at 2.40, 1 Sn at 2.59, 1 Zn at 2.74, 2 Zn at 2.77, 1 Zn at 2.79 Å", "adatom's_Bader_charge_e": 0.08, "adatom's_Hirshfeld_moment_muB": 0.0, "change_in_the_work_function_eV": 0.08, "atoms_around_the_adatom_A": "Sn 0.00 0.00 0.00; Zn -0.03 1.83 -1.83; Zn 1.28 -1.43 -2.03; Zn -1.29 -1.43 -2.02; Zn 2.51 0.77 -1.60; Zn -2.54 0.76 -1.59"}, "saddle of the descent by a hop": {"energy_over_the_terrace_site_eV": 0.067, "nearest_neighbours_A": "2 Zn at 2.58", "distance_beyond_the_edge's_row_A": 1.12, "height_over_the_edge's_row_A": 1.9, "most_displaced_atom_of_the_slab": "Zn, by 0.12 Å", "adatom's_Bader_charge_e": 0.19, "adatom's_Hirshfeld_moment_muB": 0.0, "change_in_the_work_function_eV": 0.03, "adatom's_rough_share_of_the_motion_along_the_path": 0.75, "atoms_around_the_adatom_A": "Sn 0.00 0.00 0.00; Zn -1.40 -0.52 -2.10; Zn 1.40 -0.52 -2.10; Zn 0.00 -2.71 -2.35; Zn -1.30 1.64 -3.52; Zn 1.30 1.64 -3.52"}, "saddle of the descent by exchange": {"energy_over_the_terrace_site_eV": -0.485, "nearest_neighbours_A": "1 Zn at 2.75, 1 Zn at 2.77, 1 Zn at 2.80, 1 Zn at 2.85, 1 Zn at 2.86", "distance_beyond_the_edge's_row_A": 0.28, "height_over_the_edge's_row_A": 0.95, "most_displaced_atom_of_the_slab": "Zn, by 2.74 Å, with its neighbours 1 Zn at 2.49, 1 Zn at 2.52, 1 Zn at 2.55, 1 Zn at 2.63, 1 Sn at 2.77 Å", "adatom's_Bader_charge_e": 0.03, "adatom's_Hirshfeld_moment_muB": 0.0, "change_in_the_work_function_eV": -0.06, "adatom's_rough_share_of_the_motion_along_the_path": 0.47, "atoms_around_the_adatom_A": "Sn 0.00 0.00 0.00; Zn 2.57 0.01 -0.96; Zn -1.57 2.21 -0.57; Zn -1.32 -2.14 -1.23; Zn 1.26 -2.19 -1.33; Zn -2.75 0.03 -0.80; Zn -1.31 -0.01 -3.13; Zn 1.25 -0.02 -3.20; Zn 0.02 2.19 -2.66"}, "site at the step's foot": {"energy_over_the_terrace_site_eV": -0.976, "nearest_neighbours_A": "3 Zn at 2.76, 2 Zn at 2.88", "distance_beyond_the_edge's_row_A": 2.56, "height_over_the_edge's_row_A": 0.3, "most_displaced_atom_of_the_slab": "Zn, by 0.19 Å", "adatom's_Bader_charge_e": 0.08, "adatom's_Hirshfeld_moment_muB": 0.0, "change_in_the_work_function_eV": 0.04, "atoms_around_the_adatom_A": "Sn 0.00 0.00 0.00; Zn 1.34 -2.26 -0.83; Zn -1.34 -2.26 -0.83; Zn 0.00 2.00 -1.90; Zn -1.34 -0.18 -2.54; Zn 1.34 -0.18 -2.54; Zn 2.60 1.99 -2.01; Zn -2.60 1.99 -2.01; Zn 0.00 -2.36 -3.23"}, "saddle along the step's foot": {"energy_over_the_terrace_site_eV": -0.694, "nearest_neighbours_A": "1 Zn at 2.70, 1 Zn at 2.78, 1 Zn at 2.84, 1 Zn at 2.85", "distance_beyond_the_edge's_row_A": 2.82, "height_over_the_edge's_row_A": 0.13, "most_displaced_atom_of_the_slab": "Zn, by 0.44 Å", "adatom's_Bader_charge_e": 0.12, "adatom's_Hirshfeld_moment_muB": 0.0, "change_in_the_work_function_eV": 0.0, "adatom's_rough_share_of_the_motion_along_the_path": 0.88, "atoms_around_the_adatom_A": "Sn 0.00 0.00 0.00; Zn -0.01 -2.60 -0.75; Zn -0.01 -0.47 -2.74; Zn 1.31 1.70 -1.86; Zn -1.32 1.70 -1.86; Zn -2.59 -0.48 -2.23; Zn 2.58 -0.48 -2.27; Zn 2.59 -2.65 -0.78; Zn -2.60 -2.66 -0.76; Zn -0.01 3.86 -1.36"}}, "clean_surface": {"work_function_eV": {"r²SCAN+rVV10": 4.3, "PBEsol": 4.27, "RPBE": 3.96}}, "free_atom": {"moment_muB": {"r²SCAN+rVV10": 2.0, "PBEsol": 2.0, "RPBE": 2.0}, "has_fractional_occupations_in": ["PBEsol"]}, "run_times": ["r²SCAN+rVV10 relaxation of a bulk metal in the DFT code (2 atoms): 10 s on 8 vCPUs (AMD EPYC).", "r²SCAN+rVV10 relaxation of a clean slab (108 atoms): 30 s on one H100.", "search for sites and paths on the learned potential PET-MAD-S v1.6.0 (109 atoms): 670 s on 8 vCPUs (Intel Xeon).", "r²SCAN+rVV10 single points that steer the search in the DFT code, 8 runs (109 atoms): 12 to 23 s each on one H100.", "search for sites and paths on the learned potential PET-OMAD-S v1.0.0, corrected to the DFT points so far, 9 runs (109 atoms): 145 to 651 s each on 8 vCPUs (AMD EPYC, Intel Xeon).", "r²SCAN+rVV10 points that settle a minimum, and its search for lower states, in the DFT code, 3 runs (109 atoms): 28 to 39 s each on one H100.", "r²SCAN+rVV10 points that settle a saddle, and its search for lower states, in the DFT code, 10 runs (109 atoms): 33 to 73 s each on one H100.", "r²SCAN+rVV10 single point of a clean slab, with the search for lower states, in the DFT code (108 atoms): 27 s on one H100.", "r²SCAN+rVV10 states of a free atom in the DFT code (1 atoms): 148 s on 8 vCPUs (AMD EPYC).", "r²SCAN+rVV10 single points for the adatom's vibrations in the DFT code, 4 runs (109 atoms): 25 to 28 s each on one H100.", "PBEsol relaxation of a bulk metal in the DFT code (2 atoms): 8 s on 8 vCPUs (AMD EPYC).", "PBEsol relaxation of a clean slab, 2 runs (108 atoms): 9 to 20 s each on one H100.", "PBEsol single point of a clean slab, with the search for lower states, in the DFT code (108 atoms): 20 s on one H100.", "PBEsol states of a free atom in the DFT code (1 atoms): 70 s on 8 vCPUs (AMD EPYC).", "PBEsol points that settle a minimum, and its search for lower states, in the DFT code, 4 runs (109 atoms): 23 to 28 s each on one H100.", "PBEsol points that settle a saddle, and its search for lower states, in the DFT code, 5 runs (109 atoms): 27 to 37 s each on one H100.", "PBEsol single points that steer the search in the DFT code, 3 runs (109 atoms): 12 to 17 s each on one H100.", "RPBE relaxation of a bulk metal in the DFT code (2 atoms): 8 s on 8 vCPUs (AMD EPYC).", "RPBE relaxation of a clean slab, 2 runs (108 atoms): 11 to 21 s each on one H100.", "RPBE single point of a clean slab, with the search for lower states, in the DFT code (108 atoms): 20 s on one H100.", "RPBE states of a free atom in the DFT code (1 atoms): 39 s on 8 vCPUs (AMD EPYC).", "RPBE points that settle a minimum, and its search for lower states, in the DFT code, 4 runs (109 atoms): 28 to 56 s each on one H100.", "RPBE points that settle a saddle, and its search for lower states, in the DFT code, 6 runs (109 atoms): 31 to 52 s each on one H100.", "RPBE single points that steer the search in the DFT code, 3 runs (109 atoms): 17 to 24 s each on one H100.", "search for sites and paths on the learned potential PET-OMat-S v1.0.0, corrected to the DFT points so far, 3 runs (109 atoms): 191 to 661 s each on 8 vCPUs (Intel Xeon)."]}